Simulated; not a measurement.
{"formula": "Sr2InHfO6", "space_group": "P2_1/c", "property": "band gap", "method": {"name": "HSE06, without phonons or spin–orbit coupling", "program": "dft", "known_error": "In our tests HSE06 and r²SCAN disagreed on which magnets are half-metals, as on Co₂MnSi and Co₂FeSi, and we have no test of one spin's gap against measurement."}, "notes": ["HSE06 exaggerates a metal's splitting of the spins, and can make a half-metal of one that really has no such gap, or no moments.", "The calculation keeps the crystal's symmetry, so it could miss a gap that needs orbitals or charges to order, or atoms to pair.", "The remaining notes are on the crystal's structure and ground state.", "r²SCAN can give a metal moments that are too large, or that the real one lacks, and can choose the wrong order."], "caution": "The crystal's structure or ground state is in some doubt; see the notes after the results.", "structure": {"cell": {"a": 5.795, "b": 5.851, "c": 10.043, "beta": 125.16}, "sites": [["Sr", "4e", 0.2408, 0.0356, 0.749], ["In", "2a", 0, 0, 0], ["Hf", "2d", 0.5, 0, 0.5], ["O", "4e", 0.178, 0.2085, 0.4609], ["O", "4e", 0.2512, 0.7184, 0.4585], ["O", "4e", 0.3312, 0.0215, 0.2547]], "relaxed_in": "r²SCAN", "starting_structure": "a calculated one from the Alexandria database"}, "values": {"band_gap_eV": 0.0, "gap_of_one_spin_eV": 6.0, "sizes_of_the_largest_moments_within_atomic_spheres_μB": {"O": 0.23}}, "ground_state": {"method": "r²SCAN", "program": "dft", "energy_above_hull_meV_per_atom": 106, "band_gap_eV": 0.0, "band_gap_with_spin_orbit_eV": 0.0, "magnetic_order": "ferromagnetic"}, "notes_on_the_results": {"notes": ["The bands touch, cross or nearly do, so any gap is under 0.05 eV.", "The band edges aren't followed once the gap has closed, so how far the bands overlap or have crossed is unknown.", "It is a half-metal in HSE06: the majority spin has a gap of 6.00 eV, with the Fermi level about 0.3 eV above the gap's lower edge.", "In r²SCAN it is a half-metal too.", "The remaining notes are on the crystal's structure and ground state.", "The crystal's carriers and moments are those of holes in its anions' p bands. A functional without exact exchange spreads such holes too far, and so can a hybrid on the same symmetric structure. A real crystal would probably trap them, on single anions or in bonds between two, and not be a magnetic metal."]}, "run_times": {"this_property": ["HSE06 single point with band energies (20 atoms, 60 k-points, bands at 13 k-points, spin-polarised): 2.9 min on 16 vCPUs (AMD EPYC)."]}}